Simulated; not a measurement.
{"formula": "TiVCP", "space_group": "P-6m2", "property": "electric field gradients and quadrupole couplings", "method": {"name": "r²SCAN", "program": "dft", "known_error": "In our tests on 74 crystals, 83 quadrupole couplings of various elements lay typically 10% from the measured ones, and within 25% four times in five, though small ones can be far off."}, "notes": ["The gradients are for atoms at rest. Vzz is the tensor's principal value of largest size. A coupling is the size of eQVzz/h, for the isotope's tabulated quadrupole moment Q (Stone, IAEA, INDC(NDS)-0833, 2021). A site's number counts its element's sites in the structure's order."], "caution": "Some of these results are doubtful; see the notes after them.", "structure": {"cell": {"a": 3.124, "c": 11.11}, "sites": [["Ti", "2g", 0, 0, 0.3455], ["V", "2h", "1/3", "2/3", 0.1445], ["C", "2i", "2/3", "1/3", 0.2419], ["P", "1a", 0, 0, 0], ["P", "1d", "1/3", "2/3", 0.5]], "relaxed_in": "r²SCAN", "starting_structure": "a calculated one from the Open Quantum Materials Database"}, "values": {"sites": {"Ti": {"Vzz_1e21_V_per_m2": 0.21, "asymmetry": 0.0, "isotope": "49Ti", "quadrupole_coupling_size_MHz": 1.25, "highest_NQR_line_MHz": 0.267}, "V": {"Vzz_1e21_V_per_m2": -1.4, "asymmetry": 0.0, "Vzz_axis": "along c", "isotope": "51V", "quadrupole_coupling_size_MHz": 1.76, "highest_NQR_line_MHz": 0.377}, "C": {"Vzz_1e21_V_per_m2": 0.2, "asymmetry": 0.0}, "P1": {"Vzz_1e21_V_per_m2": -3.15, "asymmetry": 0.0}, "P2": {"Vzz_1e21_V_per_m2": -3.07, "asymmetry": 0.0}}}, "ground_state": {"method": "r²SCAN", "program": "dft", "energy_above_hull_meV_per_atom": 0, "magnetic_order": "none"}, "notes_on_the_results": {"notes": ["By Löwdin's projections, V's d orbitals hold 3.90 electrons, and dxy + dx²−y² − (dxz + dyz)/2 − dz² is −0.07, with z along the axis of Vzz. These counts move charge from anions to cations, so they compare only between sites with like neighbours, and to about 0.03 electron. A positive imbalance makes Vzz more positive, but uneven p orbitals, which aren't counted, often outweigh it.", "At Ti, C, P1 and P2, a coarser mesh of k-points may change the gradient by up to a quarter, or by 0.04 × 10²¹ V/m² where it is small."]}, "run_times": {"this_property": ["r²SCAN single point with electric field gradients (8 atoms, 5,408 k-points): 22 s on 16 vCPUs (Intel Xeon).", "r²SCAN single point with electric field gradients (8 atoms, 2,400 k-points): 20 s on 4 vCPUs (AMD EPYC).", "r²SCAN single point (8 atoms, 1,280 k-points): 17 s on 4 vCPUs (AMD EPYC).", "Together these used 8.3 vCPU-minutes."]}}